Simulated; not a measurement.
{"formula": "WP3O9", "space_group": "Cc", "property": "surface energy and band edges", "of": {"face": "(1 0 -1)", "terminations": ["P, with O at 0.25 Å beneath it as cut", "O, with O at 0.54 Å, O at 0.87 Å and W at 1.17 Å beneath it as cut"]}, "method": {"name": "r²SCAN+U (U = 3 eV on W) on a slab, with HSE06 for the band edges that are marked so", "program": "dft", "known_error": "Magnets with a gap are untested, and on ten faces of other crystals ionisation energies were on average 0.8 eV too low in r²SCAN and 0.4 eV off in HSE06, and up to 1.7 and 1.1 too low. No slab in those tests had a U."}, "notes": ["The cut parts groups that share a corner in the crystal, and leaves the bridging O on only one of them. Such a face may bond again in a way that wasn't found, and lie much lower.", "The band edges are the crystal's own, and leave out the face's states in the gap, which either side may hold.", "The moments are sizes, for each element's outermost atoms, however deep those lie. Each is within a sphere whose radius is about 0.4 of its atom's shortest bond, so a change in that bond at the face changes the value by that alone.", "The cut breaks 5.5 P–O (1.49 to 1.58 Å) and 2.8 W–O (2.13 Å) bonds per nm², for the two new faces together.", "The slab's two sides differ, so its energy and stress are their means, and any pair of numbers is in the order of the terminations.", "With a U, the d or f electrons at a face may have several states, and no other was sought.", "The slab is bare and stoichiometric. A learned potential (PET-OMat) chose its cut and starting positions, from which r²SCAN+U relaxed it, with its middle held. A reconstruction may have been missed.", "The values leave out spin–orbit coupling.", "The remaining notes are on the crystal's structure and ground state.", "The gap in r²SCAN+U may be too narrow, but a U on Mo or W can also open a gap in a crystal that is really a metal.", "The magnetic orders were compared without spin–orbit coupling, which is strong on W, and can change which is lowest.", "r²SCAN+U can choose the wrong magnetic order, or give one to a crystal that really has none."], "caution": "Some of these results are doubtful; see the notes after them.", "values": {"mean_surface_energy_J_per_m2": 0.88, "ionisation_energy_eV": [5.44, 7.99], "electron_affinity_eV": [1.73, 4.28], "ionisation_energy_hse06_eV": [5.06, 7.5], "electron_affinity_hse06_eV": [1.48, 3.93], "empty_surface_states_below_conduction_bottom_eV": 1.95, "mean_tensile_surface_stress_averaged_over_directions_N_per_m": -0.4, "outer_atoms_move_out_from_slab_middle_A": [{"P": 0.08}, {"O": -0.27}], "moment_within_spheres_of_topmost_atoms_μB": [{"W": 1.49}, {"W": 0.32}], "their_moment_within_spheres_in_the_crystal_μB": [{"W": 1.53}, {"W": 1.53}]}, "structure": {"cell": {"a": 13.586, "b": 6.64, "c": 9.646, "beta": 127.06}, "sites": [["W", "4a", 0, 0.2383, 0], ["P", "4a", 0.1435, 0.1034, 0.8269], ["P", "4a", 0.2435, 0.4339, 0.7337], ["P", "4a", 0.3557, 0.0871, 0.6724], ["O", "4a", 0.0376, 0.1195, 0.8344], ["O", "4a", 0.1278, 0.0353, 0.1939], ["O", "4a", 0.1551, 0.4217, 0.0962], ["O", "4a", 0.1728, 0.3214, 0.795], ["O", "4a", 0.2678, 0.0561, 0.0116], ["O", "4a", 0.2663, 0.2692, 0.6355], ["O", "4a", 0.361, 0.4888, 0.3925], ["O", "4a", 0.3913, 0.0194, 0.3322], ["O", "4a", 0.457, 0.1587, 0.6669]], "relaxed_in": "r²SCAN+U (U = 3 eV on W)", "starting_structure": "a calculated one from the Alexandria database", "slab": {"atoms": 130, "thickness_A": 23.9, "surface_cell": {"a": 6.64, "b": 10.94, "gamma": 90.0}}}, "ground_state": {"method": "r²SCAN+U", "program": "dft", "energy_above_hull_meV_per_atom": 0, "magnetic_order": "ferromagnetic", "kind_of_order_is_decided_in_this_method": false}, "notes_on_the_results": {"notes": ["Relaxing moves O atoms by up to 2.0 Å, so the values are of a face that has rearranged, and may no longer end as it was cut.", "The slab was started in the crystal's magnetic order, and no other was tried, but the spins of some W atoms near a face turned over.", "The remaining notes are on the crystal's structure and ground state.", "The magnetic order is undecided, since the lowest states are too close to rank with confidence.", "The gap depends on the order: in r²SCAN+U and on the same k-points, another state, with opposed spins and no net moment, has a gap that is 0.17 eV wider."]}, "run_times": {"this_property": ["The learned potential PET-OMat, first guess at the structure, which DFT may not use (26 atoms): 19 s on 4 vCPUs (AMD EPYC).", "The learned potential PET-OMat, screening and relaxations of candidate slabs, 5 runs: from 1.9 min (at most 96 atoms, 1 face) to 7.7 min (at most 96 atoms, 11 faces) on 16 vCPUs, summing to 21 min.", "r²SCAN+U single point, 26 runs (spin-polarised): from 17 s (26 atoms, 42 k-points) to 35 min (130 atoms, 40 k-points, cell with vacuum) on 16 vCPUs (AMD EPYC), summing to 2.1 h.", "r²SCAN+U relaxation in a fixed cell, 7 runs (spin-polarised, cell with vacuum): from 1.8 min (78 atoms, 6 k-points, 10 steps) to 8.6 min (78 atoms, 9 k-points, 14 steps) on 16 vCPUs (AMD EPYC), summing to 32 min.", "r²SCAN+U single point with band energies, 4 runs (spin-polarised): from 13 s (26 atoms, 30 k-points, bands at 1 k-point) to 8.6 min (78 atoms, 56 k-points, bands at 20 k-points, cell with vacuum) on 16 vCPUs (AMD EPYC), summing to 21 min.", "r²SCAN+U single point with band energies (26 atoms, 18 k-points, bands at 1 k-point, spin-polarised): 29 s on 4 vCPUs (AMD EPYC).", "HSE06 single point with band energies (26 atoms, 18 k-points, bands at 3 k-points, spin-polarised): 55 s on 16 vCPUs (AMD EPYC).", "PBEsol+U single point (26 atoms, 12 k-points, spin-polarised): 16 s on 4 vCPUs (AMD EPYC).", "HSE06 single point (26 atoms, 18 k-points, spin-polarised): 2.3 min on 16 vCPUs (AMD EPYC).", "HSE06 single point, 2 runs (spin-polarised, cell with vacuum): 3.4 min (78 atoms, 4 k-points) and 4.2 min (52 atoms, 9 k-points) on 16 vCPUs (AMD EPYC).", "Together these used 56 vCPU-hours.", "These runs were for 6 cuts of its faces together."]}}